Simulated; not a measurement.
{"formula": "Y2AuAl", "space_group": "Amm2", "property": "Bader charges", "method": {"name": "r²SCAN, with Bader's analysis of the density", "program": "our DFT code", "known_error": "In our tests on over 100 crystals, our DFT code's and VASP's mean charges of an element differed by 0.01 e in the median, and by about 0.3 e at most, in perchlorates, where our DFT code's match a calculation with all the electrons."}, "notes": ["Sites are numbered by element in the order of the structure's list, and are given only where an element's atoms differ by 0.05 e or more.", "A Bader charge is not an oxidation state: in a salt it's usually smaller, and in an alloy it also counts how the atoms share the space.", "Our own script averages the atoms' charges, and gives any maximum of the density on a bond between two like atoms of a non-metal or metalloid to those atoms.", "Electrons between the atoms, as in an electride, count as an atom's unless the density has a maximum there.", "The values leave out spin–orbit coupling."], "values": {"mean_charges_e": {"Y": 1.6, "Au": -2.35, "Al": -0.86}, "charges_of_unlike_sites_e": {"Y1": 1.55, "Y2": 1.66}, "mean_basin_volumes_Å3": {"Y": 17.5, "Au": 35.3, "Al": 27.1}}, "structure": {"cell": {"a": 4.469, "b": 3.874, "c": 11.248}, "sites": [["Y", "2a", 0, 0, 0], ["Y", "2b", 0.5, 0, 0.2931], ["Au", "2a", 0, 0, 0.7214], ["Al", "2b", 0.5, 0, 0.5747]], "relaxed_in": "r²SCAN", "starting_structure": "a calculated one from the Alexandria database"}, "ground_state": {"method": "r²SCAN", "program": "our DFT code", "energy_above_hull_meV_per_atom": 30, "magnetic_order": "none"}, "run_times": {"this_property": ["Our DFT code, r²SCAN single point with Bader charges (4 atoms, 2,160 k-points): 35 s on 4 vCPUs (AMD EPYC)."]}}